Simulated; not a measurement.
{"formula": "GaAs", "space_group": "F-43m", "property": "phonon spectrum", "method": {"name": "harmonic phonons by finite displacements in r²SCAN", "program": "The DFT code for the forces and phonopy 4.13 for the interpolation, with our own scripts for the force constants and sums", "known_error": "In our tests of r²SCAN on insulators without moments, the highest optical frequency at Γ, without any longitudinal shift, was typically 1.3% from the measured one (91 crystals) and the entropy at 298 K 1.2% (62), with nine in ten within about 6 and 4%, but one soft polar mode was 30% too low."}, "notes": ["The force constants are from frozen waves at 8 distinct wavevectors, on a superlattice that is at least 16 Å across.", "The LO–TO splitting is from Born charges and ε∞ found by perturbation theory with r²SCAN.", "The optical frequencies at Γ are without the shift of the longitudinal modes.", "The sums over the modes are given whether or not the crystal survives to each temperature, and leave out anharmonicity and thermal expansion.", "An instability between the calculated wavevectors could be missed, as could a weak one to a uniform strain.", "The Debye temperature is that of a Debye spectrum with the same mean frequency, and can lie far from the usual one, which rests on the sound waves.", "The dispersion's lines are in the reciprocal axes of the conventional cell, and run from Γ up to the wave that doubles the primitive cell. A point with * is interpolated, which is least sure for the lowest branches, and can make a real mode imaginary. At ζ = 0 the longitudinal modes have their shift for that direction."], "structure": {"cell": {"a": 5.666}, "sites": [["Ga", "4a", 0, 0, 0], ["As", "4c", 0.25, 0.25, 0.25]], "relaxed_in": "r²SCAN", "starting_structure": "a measured one from the Crystallography Open Database"}, "values": {"has_imaginary_modes": false, "highest_frequency_cm-1": 287, "optical_frequencies_at_gamma_cm-1": [265, 265, 265], "highest_longitudinal_frequency_at_gamma_cm-1": 287, "frequencies_at_zone_boundary_cm-1": {"L": [64, 64, 209, 235, 257, 257], "X": [82, 82, 222, 237, 249, 249]}, "dispersion_cm-1": {"(ζ, 0, 0)": {"ζ = 0": [0, 0, 0, 265, 265, 287], "ζ = 1/4*": [42, 42, 70, 261, 261, 284], "ζ = 1/2": [72, 72, 132, 252, 252, 276], "ζ = 3/4*": [82, 82, 185, 248, 248, 260], "ζ = 1": [82, 82, 222, 237, 249, 249]}, "(ζ, ζ, 0)": {"ζ = 0": [0, 0, 0, 265, 265, 287], "ζ = 1/4*": [44, 65, 99, 260, 261, 277], "ζ = 1/2": [76, 106, 160, 234, 252, 268], "ζ = 3/4*": [86, 108, 201, 214, 248, 263], "ζ = 1": [82, 82, 222, 237, 249, 249]}, "(ζ, ζ, ζ)": {"ζ = 0": [0, 0, 0, 265, 265, 287], "ζ = 1/8*": [31, 31, 69, 263, 263, 283], "ζ = 1/4": [53, 53, 130, 259, 259, 272], "ζ = 3/8*": [63, 63, 180, 254, 257, 257], "ζ = 1/2": [64, 64, 209, 235, 257, 257]}}, "density_of_states": {"bin_width_cm-1": 20, "percent_of_modes": [0, 1, 2, 10, 15, 7, 1, 2, 4, 7, 4, 7, 25, 15, 1]}, "mean_frequency_cm-1": 182, "mean_frequency_by_element_cm-1": {"Ga": 176, "As": 187}, "debye_temperature_of_the_mean_frequency_K": 349, "widest_gap_cm-1": 0, "zero_point_energy_meV_per_atom": 33.8, "vibrational_free_energy_meV_per_atom": {"50 K": 33, "100 K": 30, "200 K": 12, "298 K": -17, "600 K": -146, "1000 K": -378}, "vibrational_entropy_J_per_K_mol_atoms": {"50 K": 3.4, "100 K": 10.6, "200 K": 23.3, "298 K": 32.2, "600 K": 48.9, "1000 K": 61.5}, "isochoric_heat_capacity_J_per_K_mol_atoms": {"50 K": 6.6, "100 K": 14.6, "200 K": 21.3, "298 K": 23.2, "600 K": 24.5, "1000 K": 24.8}, "isochoric_specific_heat_at_298_K_J_per_g_K": 0.32, "mean_on_site_force_constant_N_per_m": {"Ga": 152, "As": 181}, "rms_displacement_along_one_axis_at_298_K_Å": {"Ga": 0.092, "As": 0.084}, "rms_displacement_along_one_axis_at_0_K_Å": {"Ga": 0.043, "As": 0.04}}, "measured": ["The measured heat capacity is 23.4 J/(K·mol of atoms), at 300 K (quoted by Nath et al., arXiv:1603.06924, 2016).", "The measured standard entropy is 32.05 J/(K·mol of atoms), at 298 K, by adiabatic calorimetry (Yamaguchi et al., Journal of the Japan Institute of Metals and Materials, 1996).", "The measured highest infrared-active phonon that isn't an LO mode is 268 cm⁻¹, at 300 K, by infrared reflectivity, on a single crystal (Chen, Stanford Electronics Laboratories Technical Report No. 5108-1, 1965).", "A measured heat capacity is at constant pressure, and so tends to lie above one at constant volume. It also includes any share of the spins and of the conduction electrons.", "A measured entropy includes any share of the spins and of the conduction electrons, and what expansion adds, which a value at a fixed volume leaves out.", "A measured frequency includes anharmonicity, which a harmonic one leaves out, and a mode that the measurement doesn't see can lie higher.", "Measured: Debye temperature 344 K (0 K).", "Measured: Debye temperature 362 K (273.2 K, calorimetric).", "Measured: heat capacity 50.8 J/(mol K) (300 K).", "Measured: heat capacity 46.8 J/(mol K) (300 K).", "Measured: heat capacity 50.6 J/(mol K), or 25.3 J/(K·mol of atoms) (zincblende, 300 K).", "Measured: highest zone-centre phonon 267.5 cm⁻¹ (zone-centre TO phonon).", "Measured: highest zone-centre phonon 268.2 cm⁻¹ (far-infrared ellipsometry).", "Measured: standard entropy 64.2 J/(mol K) (zincblende, 298.15 K).", "Measured: standard entropy 64.2 J/(mol K) (298.15 K, evaluated compilation).", "Measured: zone-centre LO phonon 292 cm⁻¹ (cubic).", "Measured: zone-centre LO phonon 293 cm⁻¹ (298 K, approximate, laser-mixed contact sample, Raman).", "Measured: zone-centre LO phonon 35.4 meV (zincblende)."], "ground_state": {"method": "r²SCAN", "program": "dft", "energy_above_hull_meV_per_atom": 0, "magnetic_order": "none"}, "notes_on_the_results": {"notes": ["The zone's boundary is listed only where a wave doubles the cell. The softest mode there has 51% of its kinetic energy on Ga and 49% on As, and moves the atoms mostly across the wavevector.", "The spectrum has no gap wider than 6 cm⁻¹.", "The remaining notes are on the crystal's structure and ground state.", "At its size, the gap in r²SCAN is typically 20 to 40% too narrow, by our tests, and can be under half the real one."]}, "run_times": {"this_property": ["r²SCAN single point, 6 runs: from 7 s (2 atoms, 12×12×12 k-mesh) to 2.4 min (4 atoms, 864 k-points) on 4 vCPUs (Intel Xeon), summing to 7.3 min.", "r²SCAN single point, 10 runs (8 atoms, 432 k-points): 20 to 57 s each on 16 vCPUs (Intel Xeon), summing to 4.8 min.", "r²SCAN DFPT permittivity and Born charges with their ground state (2 atoms, 8×8×8 k-mesh, 10×10×10 k-mesh for the field's response in a reduced basis): 1.9 min on 4 vCPUs (Intel Xeon).", "phonopy, phonon spectrum and thermal properties from given force constants (2 atoms): 2 s on 4 vCPUs (AMD EPYC).", "phonopy, phonon density of states from given force constants (2 atoms): 2 s on 4 vCPUs (AMD EPYC).", "phonopy, phonon dispersion from given force constants (2 atoms): 2 s on 4 vCPUs (AMD EPYC).", "Together these used 1.9 vCPU-hours."]}}